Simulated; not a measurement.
{"formula": "In2Te3", "space_group": "Imm2", "property": "band gap", "method": {"name": "HSE06, without phonons or spin–orbit coupling, but for the values that name the coupling", "program": "dft"}, "notes": ["The change that spin–orbit coupling makes to the gap is from HSE06 made self-consistent with it.", "In our tests on 16 gaps under 4 eV, HSE06 with the coupling was 0.2 eV narrower than measured on average, and it can be 1 eV narrower in an ionic crystal.", "Coordinates of k are in the reciprocal axes of the conventional cell."], "caution": "The crystal's structure or ground state is in some doubt; see the notes after the results.", "structure": {"cell": {"a": 4.377, "b": 13.178, "c": 6.247}, "sites": [["In", "4d", 0, 0.16, 0], ["Te", "2a", 0, 0, 0.2784], ["Te", "4d", 0, 0.3502, 0.2085]], "relaxed_in": "r²SCAN+rVV10", "starting_structure": "a calculated one from the Materials Project"}, "values": {"band_gap_eV": 0.93, "gap_type": "indirect", "valence_top_at": "zone-boundary point k = (0, 1, 0)", "conduction_bottom_at": "Γ", "least_direct_gap_eV": 0.97, "least_direct_gap_at": "Γ", "band_gap_with_spin_orbit_eV": 0.85, "gap_type_with_spin_orbit": "direct, or nearly so", "least_direct_gap_with_spin_orbit_eV": 0.85}, "measured": ["Measured on In2Te3 (F-43m): band gap 1.0 eV (298 K).", "Measured on In2Te3 (sphalerite, high-temperature, F-43m): band gap 1.0 eV (298 K, approximate).", "Measured on In2Te3 (α, F-43m): band gap 1.2 eV (0 K).", "Measured on In2Te3 (F-43m): smallest direct gap 1.14 eV (298 K)."], "ground_state": {"method": "r²SCAN+rVV10", "program": "dft", "energy_above_hull_meV_per_atom": 9, "band_gap_eV": 0.56, "band_gap_with_spin_orbit_eV": 0.53, "magnetic_order": "none"}, "notes_on_the_results": {"notes": ["The remaining notes are on the crystal's structure and ground state.", "The crystal lies 9 meV per atom above another structure of this formula, one from our own calculations in space group Cc."], "on_the_method": {"known_error": "In our tests on 27 semiconductors to which it gave under 1 eV, HSE06 missed the measured gap by 0.2 eV on average."}}, "run_times": {"this_property": ["HSE06 single point with band energies (5 atoms, 72 k-points, bands at 3 k-points): 24 s on 16 vCPUs (AMD EPYC).", "HSE06 single point (5 atoms, 32 k-points): 8 s on 16 vCPUs (AMD EPYC).", "HSE06+SOC single point (5 atoms, 32 k-points): 39 s on 16 vCPUs (AMD EPYC).", "Together these used 19 vCPU-minutes."]}}